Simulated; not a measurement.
{"formula": "YCo6Ga6", "space_group": "Immm", "property": "orbital make-up of the electronic states", "method": {"name": "r²SCAN, with Löwdin's projections of the states", "program": "our DFT code", "known_error": "In our tests on 61 crystals, our DFT code and VASP agreed within 0.05 eV on a centre and 1 point on a share nine times in ten, but another choice of orbitals often changes a share by 10 to 60% of itself, and typically moves a centre by 0.1 eV, or by 0.3 for an early metal's d and 0.7 for a metal's p."}, "notes": ["Our DFT code projects the states on free atoms' orbitals, made orthogonal by Löwdin's method, and our own script averages over energy, so counts and shares are approximate.", "A shell's centre is the mean energy of the middle 80% of its filled states, over all its element's atoms, and its marks are the means around their 10% and 90% points. Its count includes its share of the bonds, so a formally empty shell has one too.", "Energies are from the Fermi level, and states are counted down to −12 eV, or −17 for Y 4d, Ga 4s and Ga 4p. A shell may have gaps between its marks, so its centre is a mean and needn't be a level. Weight in a distant band can pull a mark far out, and the centre too.", "Densities of states are of both spins, and are converged to about 5%, except beside narrow peaks and in dips. Those at the Fermi level are averaged over about 0.1 eV, so beside a steep edge they take in its tail.", "The rest of the states lies in shells that aren't named, such as most elements' outer s, or in no orbital, as between the atoms. Most metals' empty p shells aren't projected on, so their neighbours' counts and shares take in part of that weight.", "The d shell of Y is wide enough to take in part of the neighbours' states, so its weight in the filled states and at the Fermi level can be too high.", "The remaining notes are on the crystal's structure and ground state.", "r²SCAN can give a metal moments that are too large, or that the real one lacks, and can choose the wrong order."], "caution": "The crystal's structure or ground state is in some doubt; see the notes after the results.", "values": {"filled_shells": {"Y 4d": {"electrons_per_atom": 2.4, "centre_eV": -2.97, "lower_mark_eV": -7.2, "upper_mark_eV": -0.5}, "Co 3d": {"electrons_per_atom": 7.8, "centre_eV": -2.71, "lower_mark_eV": -4.5, "upper_mark_eV": -1.0}, "Ga 4s": {"electrons_per_atom": 1.1, "centre_eV": -6.88, "lower_mark_eV": -10.3, "upper_mark_eV": -2.7}, "Ga 4p": {"electrons_per_atom": 2.4, "centre_eV": -3.84, "lower_mark_eV": -8.5, "upper_mark_eV": -0.8}}, "states_at_the_fermi_level_per_eV_per_atom": 0.48, "mean_states_per_eV_per_atom_in_ranges_from_the_fermi_level": {"−1.5 to 0 eV": 0.63, "−0.3 to 0 eV": 0.45, "0 to 0.3 eV": 0.3, "0 to 1.5 eV": 0.66}, "shares_at_the_fermi_level_percent": {"Co 3d": 64, "Ga 4p": 21, "Y 4d": 8, "Ga 4s": 3, "the rest": 4}, "states_at_the_fermi_level_per_eV_per_atom_of_its_element": {"Y 4d": 0.5, "Co 3d": 0.67, "Ga 4s": 0.029, "Ga 4p": 0.22}}, "structure": {"cell": {"a": 4.959, "b": 8.444, "c": 8.539}, "sites": [["Y", "2a", 0, 0, 0], ["Co", "4h", 0, 0.261, 0.5], ["Co", "8k", 0.25, 0.25, 0.25], ["Ga", "4g", 0, 0.3442, 0], ["Ga", "4i", 0, 0, 0.3476], ["Ga", "4j", 0.5, 0, 0.1938]], "relaxed_in": "r²SCAN", "starting_structure": "a calculated one from the Materials Project"}, "ground_state": {"method": "r²SCAN", "program": "our DFT code", "energy_above_hull_meV_per_atom": 0, "magnetic_order": "antiferromagnetic", "kind_of_order_is_decided_in_this_method": false}, "notes_on_the_results": {"notes": ["Within 1.5 eV of the Fermi level the density of states, per eV and atom and averaged over about 0.1 eV, is highest (1.14) at +0.65 eV. It stays above half of that from +0.33 to +1.03 eV. Within 1.5 eV of the Fermi level it is lowest (0.23) at +0.20 eV.", "The remaining notes are on the crystal's structure and ground state.", "The magnetic order is undecided, since the lowest states are too close to rank with confidence."]}, "run_times": {"this_property": ["Our DFT code, r²SCAN single point with density of states (26 atoms, 140 k-points, 832-point k-mesh for the density of states, spin-polarised): 2.1 min on 16 vCPUs (AMD EPYC)."]}}